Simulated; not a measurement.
{"formula": "ScNi2", "space_group": "Fd-3m", "property": "plasma frequency and Fermi velocity", "method": {"name": "r²SCAN", "program": "The DFT code and BoltzTraP2 26.3.1", "known_error": "In our tests on 28 metals, its plasma frequencies missed the measured ones by 13% in the median and were mostly too high, most of all in the magnets Fe and FeSn, at 1.7 and 2.6 times the measured."}, "notes": ["BoltzTraP2 interpolated the bands from 220 irreducible k-points. The sums over the Fermi surface are at 300 K, without spin–orbit coupling. The plasma frequency is Drude's, unscreened. All electrons are taken to have one mean free path λ, which isn't calculated. Correlations that make electrons heavier are left out."], "caution": "The crystal's structure or ground state is in some doubt; see the notes after the results.", "values": {"plasma_frequency_eV": 3.4, "rms_fermi_velocity_1e5_m_per_s": 3.08, "resistivity_times_mean_free_path_1e-16_ohm_m2": 14.2}, "structure": {"origin_choice": 2, "cell": {"a": 6.848}, "sites": [["Sc", "8a", 0.125, 0.125, 0.125], ["Ni", "16d", 0.5, 0.5, 0.5]], "relaxed_in": "r²SCAN", "starting_structure": "a measured one from the Crystallography Open Database"}, "ground_state": {"method": "r²SCAN", "program": "dft", "energy_above_hull_meV_per_atom": 0, "magnetic_order": "none"}, "notes_on_the_results": {"notes": ["The remaining notes are on the crystal's structure and ground state.", "Learned potentials relaxed some other structures of this formula and put them higher, and DFT didn't calculate them, so one may still be lower."]}, "run_times": {"this_property": ["r²SCAN single point with band energies, 5 runs (6 atoms, 8×8×8 k-mesh): from 7 s (bands at 220 k-points) to 26 s (bands at 320 k-points) on 4 vCPUs (AMD EPYC), summing to 63 s.", "BoltzTraP2, band interpolation and Boltzmann transport, 3 runs (6 atoms, 7 bands): from 3 s (45 irreducible k-points) to 4 s (104 irreducible k-points) on 4 vCPUs (AMD EPYC), summing to 10 s.", "Together these used 4.9 vCPU-minutes."]}}